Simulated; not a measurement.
{"formula": "KTaO3", "space_group": "Pm-3m", "property": "the band gap as a Kohn–Sham gap plus an explicit derivative discontinuity", "method": {"name": "the GLLB-SC potential, starting from the crystal as relaxed in r²SCAN", "program": "GPAW 26.7.0", "run_in": "GLLB-SC", "in_general": "Kuisma and colleagues' potential (2010) models exact exchange, and jumps when an electron is added. It runs self-consistently on the ground state's structure, in any antiferromagnetic order, without spin–orbit coupling. Against measured gaps (Tran and Blaha's list, 2017), at measured cells, ours err by 0.35 eV without bias for 29 common s–p semiconductors. They average 0.8 eV too high for 19 wide-gap insulators, and 0.9 too low for four copper(I) compounds. GPAW gives the levels and the discontinuity, and our own scripts find the band edges. Any check in JDFTx uses pseudopotentials from an atomic solver of our own, since it can't read GPAW's files."}, "values": {"band_gap_in_GLLB-SC_in_eV": 4.44, "excess_of_the_least_direct_gap_over_the_band_gap_in_GLLB-SC_in_eV": 0.54}, "structure": {"cell": {"a": 3.99}, "sites": [["K", "1a", 0, 0, 0], ["Ta", "1b", 0.5, 0.5, 0.5], ["O", "3c", 0, 0.5, 0.5]], "relaxed_in": "r²SCAN", "starting_structure": "a measured one from the Crystallography Open Database"}, "notes_on_the_results": {"notes": ["Band gap in GLLB-SC, by GPAW, on the structure that r²SCAN gave: 4.44 eV, indirect, from R to Γ. The least direct gap is 4.97 eV, at Γ.", "The Kohn–Sham levels lie 3.47 eV apart, and the derivative discontinuity raises the empty ones by 0.97 eV.", "Band gap in r²SCAN itself, by our DFT code in the ground state: 2.62 eV, indirect, from R to Γ."]}, "run_times": {"this_calculation": ["GPAW, GLLB-SC ground state and band-edge search (5 atoms, 128 k-points): 32 s on 16 vCPUs (AMD EPYC)."]}}